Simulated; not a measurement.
{"formula": "Ta3W2Mo", "space_group": "Cmmm", "property": "plasma frequency and Fermi velocity", "method": {"name": "r²SCAN", "program": "The DFT code and BoltzTraP2 26.3.1", "known_error": "In our tests on 28 metals, its plasma frequencies missed the measured ones by 13% in the median and were mostly too high, most of all in the magnets Fe and FeSn, at 1.7 and 2.6 times the measured."}, "notes": ["BoltzTraP2 interpolated the bands from 9255 irreducible k-points. The sums over the Fermi surface are at 300 K, without spin–orbit coupling. The plasma frequency is Drude's, unscreened. All electrons are taken to have one mean free path λ, which isn't calculated. Correlations that make electrons heavier are left out."], "values": {"plasma_frequency_eV": 7.21, "rms_fermi_velocity_1e5_m_per_s": 6.59, "resistivity_times_mean_free_path_1e-16_ohm_m2": 7.2, "lowest_plasma_frequency_eV": 6.77, "highest_plasma_frequency_eV": 7.72, "resistivity_times_mean_free_path_along_best_axis_1e-16_ohm_m2": 6.6, "resistivity_times_mean_free_path_along_worst_axis_1e-16_ohm_m2": 7.83}, "structure": {"cell": {"a": 4.566, "b": 13.696, "c": 6.421}, "sites": [["Ta", "4k", 0, 0, 0.2504], ["Ta", "8n", 0, 0.333, 0.251], ["W", "2b", 0.5, 0, 0], ["W", "2c", 0.5, 0, 0.5], ["W", "4i", 0, 0.1668, 0], ["Mo", "4j", 0, 0.1661, 0.5]], "relaxed_in": "r²SCAN", "starting_structure": "a calculated one from the Alexandria database"}, "ground_state": {"method": "r²SCAN", "program": "dft", "energy_above_hull_meV_per_atom": 11, "magnetic_order": "none"}, "notes_on_the_results": {"notes": ["The plasma frequency is 7.72 eV along c, 7.10 along a and 6.77 along b, with a root mean square of 7.21. On their own k-mesh, these sums have 0.77 states per eV and atom at the Fermi level.", "The resistivity times λ is 6.60 × 10⁻¹⁶ Ω m² along c, 7.28 along a and 7.83 along b, with a harmonic mean of 7.20."]}, "run_times": {"this_property": ["r²SCAN single point with band energies, 21 runs (12 atoms, 216 k-points): from 9 s (bands at 80 k-points) to 45 s (bands at 1,156 k-points) on 16 vCPUs, summing to 10 min.", "BoltzTraP2, band interpolation and Boltzmann transport, 4 runs (12 atoms, 11 bands): from 11 s (192 irreducible k-points) to 22 s (1,222 irreducible k-points) on 4 vCPUs (AMD EPYC), summing to 59 s.", "BoltzTraP2, band interpolation and Boltzmann transport, 2 runs (12 atoms, 11 bands): 40 s (3,381 irreducible k-points) and 5.5 min (9,255 irreducible k-points) on 32 vCPUs (AMD EPYC).", "Together these used 6.0 vCPU-hours."]}}